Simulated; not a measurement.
{"formula": "Ca2Ni4ZnGa3", "space_group": "P-4m2", "property": "plasma frequency and Fermi velocity", "method": {"name": "r²SCAN", "program": "The DFT code and BoltzTraP2 26.3.1", "known_error": "In our tests on 28 metals, its plasma frequencies missed the measured ones by 13% in the median and were mostly too high, most of all in the magnets Fe and FeSn, at 1.7 and 2.6 times the measured."}, "notes": ["BoltzTraP2 interpolated the bands from 135 irreducible k-points. The sums over the Fermi surface are at 300 K, without spin–orbit coupling. The plasma frequency is Drude's, unscreened. All electrons are taken to have one mean free path λ, which isn't calculated. Correlations that make electrons heavier are left out.", "These are the figures of the magnetic order that is given, and can change much with that order."], "caution": "The crystal's structure or ground state is in some doubt; see the notes after the results.", "values": {"plasma_frequency_eV": 4.43, "rms_fermi_velocity_1e5_m_per_s": 4.91, "resistivity_times_mean_free_path_1e-16_ohm_m2": 13.4, "lowest_plasma_frequency_eV": 3.96, "highest_plasma_frequency_eV": 4.65, "resistivity_times_mean_free_path_along_best_axis_1e-16_ohm_m2": 11.7, "resistivity_times_mean_free_path_along_worst_axis_1e-16_ohm_m2": 18.7, "spin_polarisation_of_current_percent": 21}, "structure": {"cell": {"a": 4.1, "c": 9.723}, "sites": [["Ca", "2g", 0, 0.5, 0.2467], ["Ni", "1a", 0, 0, 0], ["Ni", "1b", 0.5, 0.5, 0], ["Ni", "2g", 0, 0.5, 0.6321], ["Zn", "1c", 0.5, 0.5, 0.5], ["Ga", "1d", 0, 0, 0.5], ["Ga", "2g", 0, 0.5, 0.8761]], "relaxed_in": "r²SCAN", "starting_structure": "a calculated one from the Alexandria database"}, "ground_state": {"method": "r²SCAN", "program": "dft", "energy_above_hull_meV_per_atom": 62, "magnetic_order": "ferromagnetic", "kind_of_order_is_decided_in_this_method": false}, "notes_on_the_results": {"notes": ["The plasma frequency is 4.65 eV in the ab plane and 3.96 along c, with a root mean square of 4.43.", "The resistivity times λ is 11.7 × 10⁻¹⁶ Ω m² in the ab plane and 18.7 along c, with a harmonic mean of 13.4.", "The mean plasma frequency is 3.45 eV for the majority spin and 2.79 eV for the minority spin, which add in squares. In these sums the two spins have 0.26 and 0.25 states per eV and atom, with root-mean-square velocities of 5.33 and 4.42 × 10⁵ m/s. With one relaxation time, the current's spin polarisation is 21%, in favour of the majority spin.", "The remaining notes are on the crystal's structure and ground state.", "The magnetic order is undecided, since the lowest states are too close to rank with confidence. DFT often gives a metal weak moments that the real one lacks, so this one's may not be real."]}, "run_times": {"this_property": ["r²SCAN single point with band energies, 3 runs (10 atoms, 576 k-points, spin-polarised): from 28 s (bands at 56 k-points) to 66 s (bands at 320 k-points) on 16 vCPUs (AMD EPYC), summing to 2.2 min.", "BoltzTraP2, band interpolation and Boltzmann transport, 2 runs (10 atoms, 21 bands): 9 s (56 irreducible k-points) and 9 s (135 irreducible k-points) on 4 vCPUs (AMD EPYC).", "Together these used 36 vCPU-minutes."]}}